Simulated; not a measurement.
{"formula": "YScNi2Al4", "space_group": "Amm2", "property": "optical response and colour of a metal", "method": {"name": "r²SCAN", "program": "dft", "known_error": "In our tests on 21 metals, its reflectance near 633 nm missed the measured one by 4 percentage points in the median, but by 19 to 28 in copper, TiN and AuAl₂, and in an earlier test by 38 in VN."}, "notes": ["The spectrum is that of independent particles, without local fields or spin–orbit coupling. The free electrons' damping isn't calculated, but taken as 0.1 eV. The transitions between bands are smeared by 0.1 eV, and their lifetimes, which would smooth peaks and dips, are left out.", "A reflectance is a flat surface's at normal incidence, and the colour is that of its mirror reflection in daylight. They and ε are means over polarisations. The film is free-standing and has that mean ε, and the sunlight is AM1.5G. The sphere is far smaller than the wavelength, and a value for a range is a mean over photon energy.", "The lowest plasmon is taken as the first energy at which ε₁ rises through zero with an ε₂ under 2, or under 5 if that zero is sharp. The strongest peak of energy loss can lie far higher. Over 8 eV ε₁ often grazes zero, so the plasmon can be many eV wide, and another zero could have counted. Its energy hasn't been tested against measurement."], "structure": {"cell": {"a": 6.752, "b": 4.026, "c": 9.842}, "sites": [["Y", "2a", 0, 0, 0], ["Sc", "2b", 0.5, 0, 0.1265], ["Ni", "2a", 0, 0, 0.2783], ["Ni", "2b", 0.5, 0, 0.8533], ["Al", "4c", 0.2023, 0, 0.7154], ["Al", "4c", 0.3074, 0, 0.4082]], "relaxed_in": "r²SCAN", "starting_structure": "a calculated one from the Open Quantum Materials Database"}, "values": {"unscreened_plasma_energy_of_free_electrons_eV": 3.87, "least_unscreened_plasma_energy_over_polarisations_eV": 2.86, "polarisation_of_plasmon_and_onset": "along b", "lowest_plasmon_eV": 15.05, "interband_onset_eV": null, "reflectance_percent": {"450 nm": 51, "550 nm": 53, "633 nm": 56, "650 nm": 57}, "permittivity_at_633_nm": {"ε1": -2.1, "ε2": 19}, "interband_ε2": {"0.5 eV": 36, "0.75 eV": 26, "1 eV": 17, "1.25 eV": 36, "1.5 eV": 28, "2 eV": 18, "3 eV": 11, "5 eV": 10}, "plasmonic_quality_−ε1/ε2_at_633_nm": 0.11, "colour_CIELAB": {"L*": 78, "a*": -1, "b*": 3, "C*": 3}, "sunlight_absorbed_by_an_opaque_piece_percent": 44, "daylight_through_a_10_nm_film_percent": 24, "width_of_hyperbolic_range_eV": 0.0, "absorption_of_a_small_sphere_in_water_um2_per_um3": {"400 to 700 nm": 18, "700 to 1350 nm": 4.8}, "mean_interband_ε2_from_800_to_2500_nm": 28}, "ground_state": {"method": "r²SCAN", "program": "dft", "energy_above_hull_meV_per_atom": 14, "magnetic_order": "none"}, "notes_on_the_results": {"notes": ["The free electrons' plasma energy is 3.87 eV (2.9 along a, 4.7 along b and 3.8 along c). The plasmon is given for light polarised along b, where the crystal conducts best. That polarisation's ε₁ first rises through zero at 1.06 eV, but with an ε₂ of 16 that is too damped to count as a plasmon. The lowest zero that is sharp, or has little loss, is the plasmon at 15.05 eV.", "Up to 8 eV, the mean ε₂ of the transitions between bands has a local peak of 36 at 1.3 eV. For light polarised along b, the ε₂ of the transitions between bands is already over 1 at 0.3 eV, the lowest energy that is looked at, so no onset is given. A clear window, in which it stays under 1 just above the plasmon, is looked for only where the plasmon lies under 5 eV.", "At 633 nm, by axis, ε is 0.55 + 22i along a, −5.2 + 15i along b and −1.5 + 20i along c. Depending on the polarisation, it reflects 54% along a, 57% along b and 55% along c, a contrast of 3 points.", "The absorption of a small sphere of it in water has no strong, clear peak between 0.5 and 5 eV, but rises to 51 μm² per μm³ by 5 eV. The sphere's plasmon needs ε₁ near −3.5 and a small ε₂.", "From 2.54 eV to 4.54 eV, ε₁ is negative for one polarisation and positive for another, and that is the widest of several such stretches. But to count as hyperbolic it has to be larger in size than ε₂ in both, and no such range is 0.05 eV wide. Within that stretch it comes nearest at 3.41 eV, where ε is −4.4 + 13i along a, 3.3 + 12i along b and 3.4 + 10i along c."]}, "run_times": {"this_property": ["r²SCAN single point with independent-particle optics (8 atoms, 540 k-points, 270-point k-mesh for the optics, 97 bands, k·p interpolation between the k-points): 90 s on 4 vCPUs (AMD EPYC)."]}}